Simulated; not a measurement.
{"series": "On bare rutile TiO₂(110), one Ti atom takes 2 of an anionic ligand", "what_changes": "the ligand", "about": "These values are gathered from the members' own records, and the series may have further members that aren't given here. A pair of members is compared in the methods that have both. The methods disagree on it if two put it in opposite orders, each by more than any stated margin, and it's otherwise too close to tell if one is within that margin. Signs are counted likewise. A percentage is null where the mean size is within the margin. Agreement between methods doesn't show that they're right.", "quantities": [{"quantity": "the energy to take up the last ligand from its acid, in eV", "methods_and_checks": ["A model of a step in thermal atomic layer etching. Materials and reagents are varied systematically, so this pair needn't be a known or workable etch. Each value is the energy of its equation's right side less the left, so a large positive one is a very unfavourable step. What isn't in square brackets is a gas. Each gas is the one written molecule, though some would condense or form dimers, as those of Al and Ga do strongly. Plane-wave PAW DFT, with no zero-point terms. Learned potentials proposed the structures, r²SCAN+rVV10 converged them, and any other method is a single point on those. RPBE has no dispersion term, so can put a state that dispersion binds, as it does a large adsorbed molecule, far too high. This sort missed our check against whether acetylacetone etches oxide powders continuously, a little or not at all, which tests only an order. Over 9 cases, the energy of an atom's whole removal from one flat face in r²SCAN+rVV10 put 7 of 20 like pairs (35%) in the measured order, where the mark was 75% and chance gives 50%. So these energies alone don't tell which oxides an acid etches. No other acid was tested. Split afterwards, 4 of 6 pairs of one valence were right, but only 3 of the other 14. The likely reason is that these energies lack the entropy of the gas that is used up, and so favour a metal that takes more ligands. With two or more ligands on the atom, one search alone can miss a far lower form. "], "members": [{"member": "CF₃COO", "note": "[Ti with 1 CF₃COO, 1 H] + CF₃COOH → [Ti with 2 CF₃COO, 2 H]. By a learned potential, the surface with 2 CF₃COO on its Ti atom and 2 H on its O atoms is metastable by about 1.1 eV. Its own record lists a doubt.", "r²SCAN+rVV10": -1.07, "HSE06-D3(BJ)": -0.82, "rev-vdW-DF2": -0.8, "RPBE": 0.44, "ωB97M-V": -1.01}, {"member": "CH₃COO", "note": "[Ti with 1 CH₃COO, 1 H] + CH₃COOH → [Ti with 2 CH₃COO, 2 H]. By a learned potential, the surface with 2 CH₃COO on its Ti atom and 2 H on its O atoms is metastable by about 1.2 eV. Its own record lists a doubt.", "r²SCAN+rVV10": -0.93, "HSE06-D3(BJ)": -0.77, "rev-vdW-DF2": -0.71, "ωB97M-V": -0.9}, {"member": "HCOO", "note": "[Ti with 1 HCOO, 1 H] + HCOOH → [Ti with 2 HCOO, 2 H]. By a learned potential, the surface with 2 HCOO on its Ti atom and 2 H on its O atoms is metastable by about 1.2 eV. Its own record lists a doubt.", "r²SCAN+rVV10": -0.86, "HSE06-D3(BJ)": -0.64, "rev-vdW-DF2": -0.63, "RPBE": 0.4, "ωB97M-V": -0.78}, {"member": "Me₂amd", "note": "[Ti with 1 Me₂amd, 1 H] + H(Me₂amd) → [Ti with 2 Me₂amd, 2 H]. Me₂amd is N,N'-dimethylacetamidinate. By a learned potential, the surface with 2 Me₂amd on its Ti atom and 2 H on its O atoms is metastable by about 1.7 eV. Its own record lists a doubt.", "r²SCAN+rVV10": -0.33, "HSE06-D3(BJ)": -0.21, "rev-vdW-DF2": -0.14, "RPBE": 1.71, "ωB97M-V": -0.4}, {"member": "OCH₃", "note": "[Ti with 1 OCH₃, 1 H] + CH₃OH → [Ti with 2 OCH₃, 2 H]. With 2 OCH₃, 1 of the surface's own O has changed site. That state's energy includes this, on which the methods can differ much. By a learned potential, the surface with 2 OCH₃ on its Ti atom and 2 H on its O atoms is metastable by about 1.1 eV. Its own record lists a doubt.", "r²SCAN+rVV10": -0.19, "HSE06-D3(BJ)": -0.11, "rev-vdW-DF2": -0.04, "RPBE": 0.9, "ωB97M-V": -0.19}, {"member": "OiPr", "note": "[Ti with 1 OiPr, 1 H] + iPrOH → [Ti with 2 OiPr, 2 H]. OiPr is isopropoxide. By a learned potential, the surface with 2 OiPr on its Ti atom and 2 H on its O atoms is metastable by about 1.3 eV. Its own record lists a doubt.", "r²SCAN+rVV10": -0.1, "HSE06-D3(BJ)": -0.04, "rev-vdW-DF2": 0.0, "RPBE": 1.09, "ωB97M-V": -0.05}, {"member": "SCH₃", "note": "[Ti with 1 SCH₃, 1 H] + CH₃SH → [Ti with 2 SCH₃, 2 H]. By a learned potential, the surface with 2 SCH₃ on its Ti atom and 2 H on its O atoms is metastable by about 1.1 eV. Its own record lists a doubt.", "r²SCAN+rVV10": -0.48, "HSE06-D3(BJ)": -0.57, "rev-vdW-DF2": -0.37, "RPBE": 0.63, "ωB97M-V": -0.37}, {"member": "acac", "note": "[Ti with 1 acac, 1 H] + Hacac → [Ti with 2 acac, 2 H]. With 2 acac, the Ti atom has moved 5.3 Å from its site, and is already partly removed. acac is acetylacetonate. By a learned potential, the surface with 2 acac on its Ti atom and 2 H on its O atoms is metastable by about 1.3 eV. Its own record lists a doubt.", "r²SCAN+rVV10": -0.66, "HSE06-D3(BJ)": -0.54, "rev-vdW-DF2": -0.48, "RPBE": 0.9, "ωB97M-V": -0.73}, {"member": "acnac", "note": "[Ti with 1 acnac, 1 H] + Hacnac → [Ti with 2 acnac, 2 H]. With 2 acnac, the Ti atom has moved 4.7 Å from its site, and is already partly removed. acnac is 4-iminopent-2-en-2-olate. By a learned potential, the surface with 2 acnac on its Ti atom and 2 H on its O atoms is metastable by about 1.4 eV. Its own record lists a doubt.", "rev-vdW-DF2": -0.44, "ωB97M-V": -0.5}, {"member": "dmae", "note": "[Ti with 1 dmae, 1 H] + Hdmae → [Ti with 2 dmae, 2 H]. With 2 dmae, the Ti atom has moved 5.2 Å from its site, and is already partly removed. dmae is 2-dimethylaminoethoxide. By a learned potential, the surface with 2 dmae on its Ti atom and 2 H on its O atoms is metastable by about 1.6 eV. Its own record lists a doubt.", "r²SCAN+rVV10": -0.53, "rev-vdW-DF2": -0.43, "RPBE": 0.79, "ωB97M-V": -0.59}, {"member": "hfac", "note": "[Ti with 1 hfac, 1 H] + Hhfac → [Ti with 2 hfac, 2 H]. hfac is hexafluoroacetylacetonate. By a learned potential, the surface with 2 hfac on its Ti atom and 2 H on its O atoms is metastable by about 0.8 eV. Its own record lists a doubt.", "r²SCAN+rVV10": -0.8, "HSE06-D3(BJ)": -0.51, "rev-vdW-DF2": -0.5, "RPBE": 1.12, "ωB97M-V": -0.81}, {"member": "tfac", "note": "[Ti with 1 tfac, 1 H] + Htfac → [Ti with 2 tfac, 2 H]. With 2 tfac, the Ti atom has moved 5.3 Å from its site, and is already partly removed. tfac is trifluoroacetylacetonate. By a learned potential, the surface with 2 tfac on its Ti atom and 2 H on its O atoms is metastable by about 0.9 eV. Its own record lists a doubt.", "r²SCAN+rVV10": -0.72, "HSE06-D3(BJ)": -0.53, "rev-vdW-DF2": -0.51, "RPBE": 0.93, "ωB97M-V": -0.75}]}]}